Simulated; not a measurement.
{"formula": "Ti2NiRhSb2", "space_group": "R3m", "property": "electric field gradients and quadrupole couplings", "method": {"name": "r²SCAN", "program": "our DFT code", "known_error": "In our tests on 74 crystals, none a known magnet or with a U, 83 quadrupole couplings lay typically 10% from the measured ones, but small ones can be far off, and in four salts with nearly degenerate d orbitals Fe's Mössbauer splittings were mostly 1.6 to 3 times too large."}, "notes": ["The gradients are for atoms at rest. Vzz is the tensor's principal value of largest size. A coupling is the size of eQVzz/h, for the isotope's tabulated quadrupole moment Q (Stone, IAEA, INDC(NDS)-0833, 2021). A site's number counts its element's sites in the structure's order.", "Spin–orbit coupling is left out, which can move the gradients at and beside Sb. In our tests it moved some heavy elements' by next to nothing, and Bi's in Bi₂Se₃ by over half.", "The gradient at Ni is less sure than the known error says. In our repeats of gradients over 0.3 × 10²¹ V/m² that passed our other checks, our DFT code's and VASP's sizes differed by over a quarter at 17 of 48 sites of Ni and 12 of 44 of Ir, against 4% of all others.", "The gradients are those of the magnetic state, whose order, uneven filling of the orbitals or slight distortion can give a site a gradient or an asymmetry that the structure's symmetry forbids. Where it makes a site's atoms differ, the largest is given. An NQR line leaves out the hyperfine field of that order, which would split it.", "The remaining notes are on the crystal's structure and ground state.", "r²SCAN can give a metal moments that are too large, or that the real one lacks, and can choose the wrong order."], "caution": "Some of these results are doubtful; see the notes after them.", "values": {"sites": {"Ti1": {"Vzz_1e21_V_per_m2": 1.37, "asymmetry": 0.0, "isotope": "49Ti", "quadrupole_coupling_size_MHz": 8.16, "highest_NQR_line_MHz": 1.75}, "Ti2": {"Vzz_1e21_V_per_m2": -1.59, "asymmetry": 0.0, "isotope": "49Ti", "quadrupole_coupling_size_MHz": 9.49, "highest_NQR_line_MHz": 2.03}, "Ni": {"Vzz_1e21_V_per_m2": 0.86, "asymmetry": 0.0, "isotope": "61Ni", "quadrupole_coupling_size_MHz": 3.36, "highest_NQR_line_MHz": 1.68}, "Rh": {"Vzz_1e21_V_per_m2": -0.47, "asymmetry": 0.0}, "Sb1": {"Vzz_1e21_V_per_m2": 3.2, "asymmetry": 0.0, "Vzz_axis": "along c (towards a neighbouring Ni)", "isotope": "121Sb", "quadrupole_coupling_size_MHz": 42.0, "highest_NQR_line_MHz": 12.6}, "Sb2": {"Vzz_1e21_V_per_m2": -2.72, "asymmetry": 0.0, "Vzz_axis": "along c (towards a neighbouring Rh)", "isotope": "121Sb", "quadrupole_coupling_size_MHz": 35.7, "highest_NQR_line_MHz": 10.7}}}, "structure": {"cell": {"a": 4.242, "c": 20.98}, "sites": [["Ti", "3a", 0, 0, 0], ["Ti", "3a", 0, 0, 0.4972], ["Ni", "3a", 0, 0, 0.1211], ["Rh", "3a", 0, 0, 0.6253], ["Sb", "3a", 0, 0, 0.244], ["Sb", "3a", 0, 0, 0.7511]], "relaxed_in": "r²SCAN", "starting_structure": "a calculated one, made by putting other elements into a structure from the Materials Project or the Crystallography Open Database and relaxing it with the learned potential PET-OMat"}, "ground_state": {"method": "r²SCAN", "program": "our DFT code", "energy_above_hull_meV_per_atom": 51, "magnetic_order": "antiferromagnetic", "kind_of_order_is_decided_in_this_method": false}, "notes_on_the_results": {"notes": ["By Löwdin's projections, Sb1's p orbital along the axis of Vzz holds 1.26 electrons, and the two across it 1.27 each on average; Sb2's p orbital along the axis of Vzz holds 1.29 electrons, and the two across it 1.29 each on average. These counts move charge from anions to cations, so they compare only between sites with like neighbours, and to about 0.03 electron. In our tests an imbalance of under 0.2 electron followed the gradient poorly.", "At Ti1, Ti2, Ni and Rh, a coarser mesh of k-points may change the gradient by up to a quarter, or by 0.04 × 10²¹ V/m² where it is small.", "The remaining notes are on the crystal's structure and ground state.", "The magnetic order is undecided, since the lowest states are too close to rank with confidence."]}, "run_times": {"this_property": ["Our DFT code, r²SCAN single point with electric field gradients, 2 runs (12 atoms, spin-polarised): 35 s (432 k-points) and 54 s (1,024 k-points) on 16 vCPUs (AMD EPYC).", "Our DFT code, r²SCAN single point (12 atoms, 432 k-points, spin-polarised): 35 s on 16 vCPUs (AMD EPYC).", "Together these used 33 vCPU-minutes."]}}